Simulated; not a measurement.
{"film": "Mo5Si3", "face": "Mo₅Si₃(110)", "precursor": "MoF6", "co_reactants": ["Si3H8"], "about": "A calculated cycle of thermal atomic layer deposition (ALD), in growth on one face of the film itself, so it says nothing of nucleation on another material. Its values are calculated, and use a measurement only where they say so. The precursor and the process may never have been tried, and volatility wasn't calculated. * marks an adsorbed species, (g) a gas and (s) a solid. Formulas show which atoms are joined, and no multiple bonds.", "caveat": "In rev-vdW-DF2's tests of this slab with Cl, CO and an adatom, a finer k-mesh than the energies' moved an energy of adsorption by up to 0.01 eV (0.7%), a wider cell (where the site was the same) by 0.010 eV (0.5%), and more held layers by 0.11 eV (5.8%), where the percentages are of those energies' mean size.", "series": ["Thermal ALD on Mo₅Si₃(110) with Si3H8, in which the metal's precursor changes", "Thermal ALD on Mo₅Si₃(110) from MoF6, in which the co-reactant changes", "Thermal ALD from MoF6 and Si3H8, in which the film or its face changes"], "conditions": "MoF6 at 10 Pa for 2 s, then Si3H8 at 100 Pa for 10 s, each followed by 5 s in vacuum.", "method": {"slab": "The slab was cut from the crystal at rev-vdW-DF2's lattice (a = 9.661, c = 4.905 Å), and is 6.8 Å thick, with its lowest 39% of atoms held and Si outermost. In rev-vdW-DF2 it had the lowest surface energy of 18 endings of 3 low-index faces that aren't polar, each in its smallest cell, at chemical potentials midway between those of the film's equilibria with its two neighbouring solids.", "dft": "Plane-wave PAW DFT in our DFT code. Each adsorbed fragment and each step was calculated alone on a slab about 11 to 14 Å wide. Learned potentials proposed poses and paths, and rev-vdW-DF2 gave the structures and the adsorbates' harmonic vibrations. r²SCAN+rVV10, optB88-vdW and RPBE are single points on those. optB88-vdW is close kin to rev-vdW-DF2, so their agreement shows little. RPBE has no dispersion, and can leave a molecule unbound on those structures, which acts as a false barrier to its landing, so its kinetics means little for bulky precursors.", "network": "The steps were listed by rule: the loss of each ligand, the scissions of small fragments, chosen transfers of H and of ligands, and the ways to volatile products. A step outside that list may be faster. A metal complex or silane that any of our cycles doses is taken only in the pose in which it lands, even where a step makes it on the face. Some have a form that is lower by 0.2 to about 2 eV, so such a step can be far too slow.", "rates": "Harmonic transition-state theory, on the adsorbates' own modes less a saddle's lowest, with those under 50 cm⁻¹ raised to that, and ideal gases with their full entropy. There's no tunnelling, and equivalent paths count once. Diffusion and a molecule's landing in its adsorbed state are assumed to have no barrier. An atom joins or leaves a solid, with no barrier, as a bare adatom. On a flat face a lone one usually lies well above the solid, so the last ligand may leave more easily at a real step or island. A metal atom can also do so with one of the face's O, as at a kink, and in a further run with one halogen. Either can give etching, which may or may not be real. Where DFT's layers of a compound film's own elements, or of Al or Zn, gather into islands, atoms also pass straight between those and the solids, which can speed etching as well as growth, though a step's values are a lone adatom's. Other atoms first have to leave theirs.", "simulation": "Our own mean-field rate equations, with 15 sites a nm² and nothing fitted to measurements, ran from the clean face for up to 100 cycles. Residues can go on building up for thousands, so even a growth that isn't marked as still changing may later fall, or stop. By-products never return, one with a metal, Si or B but no C or H leaves no faster than its vapour pressure in that functional allows (where it isn't also a reactant, and the calculated solids and 100 Pa of O2 can make it up; RPBE's is often many powers of ten above the others', and can give false etching), and the face keeps its structure. In a cycle, residues stay on top and block the face, and a solid that their chemical potentials favour is only noted. The precursor was also run by itself, on the steps that all its cycles on this face share, and once more with its metal's carbides, nitrides, oxides and phosphides free to grow and one atomic layer of the film within reach. Any carbon of its own can also become graphite, with no barrier, in a third such run, and in no other. In those three its own O, and its N except on a nitride, are crowded as its other fragments are. No other solid has a surface of its own, so the model can miss the growth of an oxide that ends a real window. The cycles ended sooner only where they repeated exactly, or were very slow to integrate. Any others are marked as still changing if their deposit varied by over 5% plus 0.005 atoms a nm² in the last 30, unless they swing. A swing's mean can depend on the time steps. The metal and each calculated compound of the film's two elements can grow, with no barrier to nucleation or to mixing, though a bare metal atom reaches a compound only through its pure solid, and one atomic layer of the earlier film can react in each cycle, or in the whole of a reactant's run by itself. Many windows rest on that depth. Si or B that nothing takes up stays adsorbed, so its dose limits itself by assumption. Bare foreign adatoms that are under 1e-20 a site name no solid, unless the face also holds islands of them, or bare carbon chains.", "crowding": "A fragment's binding weakens as in DFT's layers of it, or of one with the same two or more atoms other than H, and steeply beyond the densest, which a small cell can make too sharp for a large ligand. Any other, and NH3, is raised by the layer's spreading pressure times its van der Waals footprint, and if it's volatile by at most its binding. Any attraction in DFT's layers is left out, unless single atoms gather into islands. A gas with a calculated vapour pressure counts as volatile above 1e-4 Pa, a sharp switch that can itself start or stop the growth. Only this cycle's own layers lend their curves, so another cycle on this face may crowd the same fragment differently. A molecule that may lie on top of the layer takes almost no room, so one that evaporates slowly can pile up past a layer. A metal complex's saddle is raised as its reactants are, and any other by the mean of its two sides. There are no hydrogen bonds between unlike species, so NH3 and H2O are hindered too much. In 5678 of our rev-vdW-DF2 calculations of a fragment or a saddle in a layer of another, made after this rule was chosen, the mean rise was 0.52 eV, and 0.80 eV by this rule, whose mean error was 0.50 eV (77% of the rises' mean size). 40% of those layers were of O, CO, Cl or F, and 75% on pure metals. A full layer can jam, since a step's products need their whole size in it, which can give a false lack of growth. Growth can be very sensitive to those sizes: making one residue 7% smaller cut one cycle's a hundredfold, and giving fragments that differ only in H their own sizes, in place of one, moved some onsets by over 200 K, in several functionals alike. The model also assumes that H crowds only H, that bare metal atoms crowd only each other, that a co-reactant's own O, N, halogen, Si, B, Al or Zn species crowd only each other (but for O beside a halide or oxide precursor), and that all the rest crowd each other. In DFT's layers those groups do crowd each other. The assumption stands in for a real layer's defects and for reactions on top of it, so the groups' amounts can add up to more than a real face holds. One further run has a single group."}, "checks_against_measurements": ["This model missed our pass mark against published processes (70% of each outcome right, and temperatures within 50 K, better than guessing their median and 75% in order). So did an earlier version, whose cases guided its changes. It ran at its own doses, on flat faces, and is fitted to no case, but wasn't built blind to any. Growth counted, self-limited or not, at any temperature that the paper tried, unless one foreign solid stayed favoured. The figures are rev-vdW-DF2's. Its new cases are too few for a pass. Of 6 processes that grew the metal, it grew it in 3, but all of those are just old cases with one more dose. In 6 that grew an oxide or a nitride, it grew no metal, but nothing else either. For 7 precursors, its temperatures of decomposition were a mean 219 K from the published ones (42% of the absolute temperature; +162 K with its sign), or 120 K (23%; +40 K) if their carbon can become graphite, against 85 K for guessing their median. Many of the published ones are only upper bounds, and one is disputed. On the old cases, which are no test of the changes, it grew the metal in 19 of the 24 that did (RPBE in 4, and rev-vdW-DF2 in 2 if every adsorbate crowds every other), and wrongly in 3 of the 11 that didn't. It was off by 78 K (16%; +58 K) in 18 lowest reported temperatures of growth, against 47 K for guessing, and by 267 K (50%; +255 K) in 8 of decomposition, or 126 K (24%; +37 K) with graphite, against 86 K. Temperatures outside 50 to 650 °C count as those ends, and without graphite 9 of the 15 precursors didn't decompose below 650 °C. Most of the processes that grew the metal burn the ligands of Ru, Rh or Ir, and none confirms the model's growth from a chloride, or of a silicide or an aluminide.", "The model also missed our pass mark on published processes for Co, Cu, Ni, Pt, W and four nitrides, with no silicide or aluminide among them. They were listed beforehand, but the model was then changed after runs on closely related cycles, and a few weren't calculated. In rev-vdW-DF2 it grew the metal in 13 of 15 that did (7 if every adsorbate crowds every other, and 4 in RPBE), though two of those were only a Cu precursor's own decomposition. The count stayed at 13 until more of nitrogen's steps were added, which made it 14, but that came after these results had been seen, so the gain is no test. It grew the metal in just 2 of 12 more that had been set aside as poorer tests. It grew a conducting nitride in 2 of 10 that did, and only from 450 °C. Of 28 that gave an oxide, another nitride or nothing, it wrongly grew the conductor in 11 (4 with that crowding), and nothing in 14. With O₂ or O₃ as the only co-reactant, all 12 processes of Co, Cu, Ni and W really gave oxides, but it gave the metal in 7. It was off by a mean 122 K (23% of the absolute temperature; +89 K with its sign) in 11 lowest reported temperatures of growth, most of all on the nitrides, against 79 K for guessing their median. In 11 temperatures of decomposition, many only bounds and none on Cu or Ni, it was off by 264 K (51%; +264 K), or 135 K (26%; +84 K) with graphite, against 66 K. Those figures count as 650 °C the 2 that didn't grow below that, and the 7 that didn't decompose (1 with graphite).", "Against the tabulated enthalpies of 26 whole reactions of 12 precursors (halides, carbonyls and RuO₄), for each molecule of precursor, the mean absolute error was 1.57 eV (47% of the mean size) in rev-vdW-DF2, 1.59 (47%) in r²SCAN+rVV10, 1.94 (57%) in optB88-vdW and 1.76 (52%) in RPBE. Every one was too far uphill in every method, so the methods' spread doesn't show this error. VASP repeated three of them in all but RPBE, and was a further 0.05 to 0.36 eV uphill (2% to 13% of the error). In rev-vdW-DF2, 93 differences between them of over 0.3 eV (5.1 on average) were 15% off, and 95% had the right sign. So rev-vdW-DF2 missed our pass mark (0.5 eV and 15%). For 3 that burn two precursors' ligands, the mean absolute error was 5.53 eV (8.9% of the mean size) in rev-vdW-DF2, 4.46 (7.1%) in r²SCAN+rVV10, 5.67 (9.1%) in optB88-vdW and 4.88 (7.8%) in RPBE. So rev-vdW-DF2 missed our pass mark (the same).", "Against 15 barriers of small molecules on Ru, Rh, Ir and NiAl, derived from measurements (three are those of functionals that match molecular beams, one of them RPBE), the mean absolute error was 0.41 eV (46% of the mean size) in rev-vdW-DF2, 0.50 (55%) in r²SCAN+rVV10, 0.35 (39%) in optB88-vdW and 0.16 (18%) in RPBE. On average rev-vdW-DF2 put the 7 from the gas 0.56 eV (77%) too low, the 5 splittings on the surface 0.29 eV (31%) too low and the 3 recombinations 0.28 eV (22%) too high. In rev-vdW-DF2, 29 differences between them of over 0.2 eV (0.87 on average) were 58% off, and 86% had the right sign. So rev-vdW-DF2 missed our pass mark (0.2 eV and 25%, with differences under 50% off and 85% right in sign). RPBE met it. Trends between faces are barely tested. No measured case had a halogen, a precursor or a large ligand, or was on Mo or a silicide.", "Against 9 binding energies of H, O and small molecules on Ru, Rh and Ir, derived from measurements, the mean absolute error was 0.33 eV (29% of the mean size) in rev-vdW-DF2, 0.49 (43%) in r²SCAN+rVV10, 0.33 (29%) in optB88-vdW and 0.29 (25%) in RPBE. In rev-vdW-DF2, all of them were too strong. RPBE's error is mostly that of NH₃ and two alkanes, which it binds too weakly or not at all. In rev-vdW-DF2, 7 differences between them of over 0.2 eV (0.61 on average) were 25% off, and 100% had the right sign. So rev-vdW-DF2 missed our pass mark (0.2 eV and 25%, with differences under 50% off and 85% right in sign). Trends between faces are barely tested. No measured case had a halogen, a precursor or a large ligand, or was on Mo or a compound."], "this_network": {"fragments": 34, "steps": {"with a saddle": 40, "with no saddle on their lowest proposed path": 2, "with an estimated top": 3, "dropped, since a fragment of theirs falls apart by itself": 1}, "layers": 7}, "how_steps_are_given": "Each functional's list is the reaction energy and the barrier (electronic, in eV), and log10 of the rate constant per second at 200, 300 and 400 °C. All are for the bare face, and count from reactants that lie apart, so crowding changes them. A rate is the constant times each reactant's coverage, and a landing's is for one site at its dose's pressure. The bonds and the prefactor are rev-vdW-DF2's, and the prefactor goes with the electronic barrier at 300 °C. The lists of fastest steps rank only scissions, chosen transfers and desorption, and not additions or most other reverse steps, which may be faster.", "cycle": {"simulation": "rev-vdW-DF2's at 300 °C", "outcome": "self-limited growth, off the film's composition; a dose converts or removes nearly all of the main solid within reach, so the amounts may depend on that assumed depth", "its last cycle's balance for each Mo atom, to two figures, without traces but with side reactions, which an endless supply of gas can make huge": "1.2 MoF6(g) + 1.3 Si3H8(g) → MoSi2(s) + 0.14 MoF5(g) + 1.3 SiF4(g) + 0.41 SiF2(g) + 5 H2(g)", "route": "One closed route along that cycle's net flows, for one unit of MoSi2. Others run beside it, so its net reaction needn't be the balance.", "net": {"reaction": "MoF6(g) + 7/6 Si3H8(g) → MoSi2(s) + 3/2 SiF4(g) + 14/3 H2(g)", "electronic energy, and free energy at 200, 300 and 400 °C with each gas at 1 bar, in eV": {"rev-vdW-DF2": [-8.29, -10.23, -10.59, -10.96], "r²SCAN+rVV10": [-8.82, -10.76, -11.12, -11.49], "optB88-vdW": [-7.77, -9.7, -10.07, -10.44], "RPBE": [-7.44, -9.38, -9.74, -10.11]}, "agreement": "The functionals agree on the sign at 300 °C, where they differ by up to 1.38 eV, or 13% of its mean size.", "by_other_methods": {"about": "Enthalpy at 298 K, partly from measurement. The gases and the solid's free atoms are in each method, in Gaussians, with rev-vdW-DF2's vibrations. The atoms condense by their elements' measured enthalpies of sublimation (CRC Handbook, 2000), and a compound forms from its elements in rev-vdW-DF2. It has no spin–orbit coupling, whose lowering of a heavy atom would put deposition further downhill. No rate or simulation uses it. Against the tabulated enthalpies of 12 reductions of gaseous halides and oxides by H₂, the mean absolute error was 0.46 eV (20% of the mean size) in ωB97M-V, 0.55 (23%) in ωB97M(2) and 0.35 (15%) in CCSD(T). So ωB97M-V missed our pass mark (0.5 eV and 15%). On the 26 reactions by which the slabs' methods were checked, the mean absolute error was 0.72 eV (21% of the mean size) in ωB97M-V, 0.85 (25%) in ωB97M(2) and 0.32 (9.4%) in CCSD(T). On the 3 that burn ligands, the mean absolute error was 1.68 eV (2.7% of the mean size) in ωB97M-V, 1.68 (2.7%) in ωB97M(2) and 0.32 (2.1%) in CCSD(T) (on the 1 that gave a value). No scored case had Rh or Ir.", "enthalpy_at_25_°C_eV": {"CCSD(T)": -11.58, "ωB97M-V": -10.76, "ωB97M(2)": -10.4}}}, "doses": [{"dose": "MoF6", "sum": "MoF6(g) + 11/6 Si* → 1/3 Mo3Si(s) + 3/2 SiF4(g)", "steps": [{"step": "MoF6(g) → MoF6*", "rev-vdW-DF2": [-1.53, 0.0, 3.7, 3.7, 3.7], "r²SCAN+rVV10": [-2.25, 0.0, 3.7, 3.7, 3.7], "optB88-vdW": [-1.74, 0.0, 3.7, 3.7, 3.7], "RPBE": [-0.79, 0.0, 3.7, 3.7, 3.7]}, {"step": "MoF6* → MoF5* + F*", "note": "In DFT further bonds parted beyond its top.", "rev-vdW-DF2": [-1.41, 0.47, 7.6, 8.5, 9.1], "r²SCAN+rVV10": [-1.17, 0.57, 6.5, 7.6, 8.3], "optB88-vdW": [-1.34, 0.46, 7.8, 8.6, 9.2], "RPBE": [-0.85, 0.59, 6.3, 7.4, 8.2], "bonds_at_the_saddle": "Mo–F 3.65 Å", "log10_prefactor": 12.6}, {"step": "MoF5* → MoF4* + F*", "rev-vdW-DF2": [-0.16, 0.04, 12.3, 12.4, 12.4], "r²SCAN+rVV10": [-0.06, 0.06, 12.1, 12.2, 12.3], "optB88-vdW": [-0.16, 0.04, 12.3, 12.4, 12.4], "RPBE": [-0.35, 0.0, 12.8, 12.8, 12.8], "bonds_at_the_saddle": "Mo–F 2.65 Å", "log10_prefactor": 12.7}, {"step": "MoF4* → MoF3* + F*", "note": "In DFT further bonds parted beyond its top.", "rev-vdW-DF2": [-0.81, 0.2, 10.4, 10.7, 11.0], "r²SCAN+rVV10": [-0.93, 0.06, 11.9, 12.0, 12.0], "optB88-vdW": [-0.73, 0.26, 9.8, 10.2, 10.6], "RPBE": [-0.84, 0.2, 10.4, 10.7, 11.0], "bonds_at_the_saddle": "Mo–F 2.32 Å", "log10_prefactor": 12.5}, {"step": "MoF3* → MoF2* + F*", "rev-vdW-DF2": [-0.34, 0.21, 10.9, 11.3, 11.6], "r²SCAN+rVV10": [-0.32, 0.19, 11.1, 11.4, 11.7], "optB88-vdW": [-0.32, 0.19, 11.1, 11.4, 11.7], "RPBE": [-0.53, 0.17, 11.3, 11.6, 11.8], "bonds_at_the_saddle": "Mo–F 2.38 Å", "log10_prefactor": 13.1}, {"step": "MoF2* → MoF* + F*", "note": "Its lowest proposed path had no saddle. Any further barrier is the height of a pose on that path over the lowest one.", "rev-vdW-DF2": [-0.46, 0.04, 12.3, 12.4, 12.4], "r²SCAN+rVV10": [-0.46, 0.03, 12.3, 12.4, 12.4], "optB88-vdW": [-0.43, 0.05, 12.2, 12.3, 12.3], "RPBE": [-0.61, 0.03, 12.4, 12.4, 12.5], "log10_prefactor": 12.7}, {"step": "MoF* → Mo* + F*", "rev-vdW-DF2": [0.84, 1.42, -2.7, -0.1, 1.8], "r²SCAN+rVV10": [0.84, 1.46, -3.2, -0.4, 1.5], "optB88-vdW": [0.85, 1.41, -2.6, 0.0, 1.8], "RPBE": [0.9, 1.64, -5.0, -2.0, 0.1], "bonds_at_the_saddle": "Mo–F 4.12 Å", "log10_prefactor": 12.4}, {"step": "Mo* → Mo(s)", "reaction_energy_eV": {"rev-vdW-DF2": -1.62, "r²SCAN+rVV10": -1.6, "optB88-vdW": -1.6, "RPBE": -1.41}}, {"step": "1/2 Mo(s) + Si* → 1/2 MoSi2(s)", "times": "2", "reaction_energy_eV": {"rev-vdW-DF2": -0.9, "r²SCAN+rVV10": -0.98, "optB88-vdW": -0.83, "RPBE": -0.88}}, {"step": "3/5 MoSi2(s) → 1/5 Mo3Si(s) + Si*", "times": "5/3", "reaction_energy_eV": {"rev-vdW-DF2": 0.79, "r²SCAN+rVV10": 0.86, "optB88-vdW": 0.73, "RPBE": 0.77}}, {"step": "Si* + F* → SiF*", "times": "3/2", "rev-vdW-DF2": [-0.5, 0.59, 6.4, 7.5, 8.2], "r²SCAN+rVV10": [-0.5, 0.8, 4.2, 5.7, 6.7], "optB88-vdW": [-0.55, 0.52, 7.2, 8.1, 8.8], "RPBE": [-0.45, 0.83, 3.8, 5.4, 6.5], "bonds_at_the_saddle": "F–Si 2.04 Å", "log10_prefactor": 12.7}, {"step": "SiF* + F* → SiF2*", "times": "3/2", "rev-vdW-DF2": [-0.5, 0.43, 7.5, 8.3, 8.9], "r²SCAN+rVV10": [-0.52, 0.51, 6.7, 7.7, 8.3], "optB88-vdW": [-0.54, 0.41, 7.7, 8.5, 9.0], "RPBE": [-0.5, 0.54, 6.4, 7.4, 8.1], "bonds_at_the_saddle": "Si–F 2.67 Å", "log10_prefactor": 12.1}, {"step": "SiF2* + F* → SiF3*", "times": "3/2", "rev-vdW-DF2": [-0.21, 0.36, 8.6, 9.3, 9.8], "r²SCAN+rVV10": [-0.3, 0.35, 8.7, 9.4, 9.8], "optB88-vdW": [-0.24, 0.38, 8.5, 9.2, 9.6], "RPBE": [-0.12, 0.39, 8.3, 9.0, 9.5], "bonds_at_the_saddle": "F–Si 2.16 Å", "log10_prefactor": 12.5}, {"step": "SiF3* + F* → SiF4*", "times": "3/2", "rev-vdW-DF2": [0.46, 1.28, -1.2, 1.2, 2.9], "r²SCAN+rVV10": [0.44, 1.29, -1.2, 1.2, 2.9], "optB88-vdW": [0.44, 1.28, -1.1, 1.3, 3.0], "RPBE": [0.09, 1.17, 0.1, 2.3, 3.8], "bonds_at_the_saddle": "Si–F 1.73 Å", "log10_prefactor": 12.5}, {"step": "SiF4* → SiF4(g)", "times": "3/2", "rev-vdW-DF2": [0.22, 0.22, 12.9, 13.1, 13.1], "r²SCAN+rVV10": [0.28, 0.28, 12.4, 12.7, 12.9], "optB88-vdW": [0.3, 0.3, 12.1, 12.4, 12.7], "RPBE": [-0.09, 0.0, 13.0, 13.1, 13.1], "log10_prefactor": 15.0}]}, {"dose": "Si3H8", "sum": "1/3 Mo3Si(s) + 7/6 Si3H8(g) → MoSi2(s) + 14/3 H2(g) + 11/6 Si*", "steps": [{"step": "Si3H8(g) → SiH2SiH2SiH2* + 2 H*", "times": "7/6", "note": "No minimum was found for Si3H8*, whose pieces stand for it.", "rev-vdW-DF2": [-3.7, 0.0, 4.9, 4.9, 4.8], "r²SCAN+rVV10": [-3.93, 0.0, 4.9, 4.9, 4.8], "optB88-vdW": [-3.52, 0.0, 4.9, 4.9, 4.8], "RPBE": [-2.33, 0.0, 4.9, 4.9, 4.8]}, {"step": "SiH2SiH2SiH2* → SiH2SiH2* + SiH2*", "times": "7/6", "rev-vdW-DF2": [0.22, 0.85, 3.9, 5.5, 6.5], "r²SCAN+rVV10": [0.21, 0.76, 4.9, 6.2, 7.2], "optB88-vdW": [0.24, 1.05, 1.7, 3.7, 5.0], "RPBE": [0.21, 0.92, 3.2, 4.9, 6.0], "bonds_at_the_saddle": "Si–Si 2.85 Å", "log10_prefactor": 12.9}, {"step": "SiH2SiH2* → 2 SiH2*", "times": "7/6", "rev-vdW-DF2": [-0.08, 0.25, 10.2, 10.6, 10.9], "r²SCAN+rVV10": [-0.02, 0.22, 10.5, 10.8, 11.1], "optB88-vdW": [-0.13, 0.37, 8.9, 9.5, 9.9], "RPBE": [-0.04, 0.36, 9.0, 9.6, 10.0], "bonds_at_the_saddle": "Si–Si 2.94 Å", "log10_prefactor": 12.8}, {"step": "SiH2* → SiH* + H*", "times": "7/2", "rev-vdW-DF2": [-0.3, 0.32, 9.5, 10.0, 10.4], "r²SCAN+rVV10": [-0.38, 0.19, 10.9, 11.2, 11.4], "optB88-vdW": [-0.24, 0.39, 8.8, 9.4, 9.9], "RPBE": [-0.25, 0.24, 10.3, 10.7, 10.9], "bonds_at_the_saddle": "Si–H 1.88 Å", "log10_prefactor": 12.8}, {"step": "SiH* → Si* + H*", "times": "7/2", "rev-vdW-DF2": [0.0, 0.35, 9.8, 10.4, 10.8], "r²SCAN+rVV10": [0.0, 0.4, 9.2, 9.9, 10.4], "optB88-vdW": [0.08, 0.36, 9.7, 10.3, 10.7], "RPBE": [-0.04, 0.26, 10.7, 11.2, 11.5], "bonds_at_the_saddle": "Si–H 2.01 Å", "log10_prefactor": 13.5}, {"step": "5/4 Mo3Si(s) + Si* → 3/4 Mo5Si3(s)", "times": "4/15", "reaction_energy_eV": {"rev-vdW-DF2": -0.93, "r²SCAN+rVV10": -1.01, "optB88-vdW": -0.9, "RPBE": -0.94}}, {"step": "1/7 Mo5Si3(s) + Si* → 5/7 MoSi2(s)", "times": "7/5", "reaction_energy_eV": {"rev-vdW-DF2": -0.76, "r²SCAN+rVV10": -0.83, "optB88-vdW": -0.7, "RPBE": -0.74}}, {"step": "2 H* → H2*", "times": "14/3", "note": "Its top is the highest of several saddles.", "rev-vdW-DF2": [1.01, 1.18, 2.1, 4.3, 6.0], "r²SCAN+rVV10": [1.17, 1.29, 0.9, 3.4, 5.2], "optB88-vdW": [0.96, 1.14, 2.5, 4.7, 6.3], "RPBE": [0.86, 1.11, 2.8, 5.0, 6.5], "bonds_at_the_saddle": "H–H 0.76 Å", "log10_prefactor": 14.8}, {"step": "H2* → H2(g)", "times": "14/3", "rev-vdW-DF2": [0.06, 0.06, 11.4, 11.4, 11.3], "r²SCAN+rVV10": [0.05, 0.05, 11.5, 11.4, 11.4], "optB88-vdW": [0.07, 0.07, 11.3, 11.2, 11.2], "RPBE": [-0.01, 0.0, 12.2, 12.0, 11.8], "log10_prefactor": 11.9}]}]}, "competing_reactions": {"fastest_steps_of_each_reactant_and_ligand": {"MoF6*": [{"step": "MoF6* + Si* → MoF5* + SiF*", "note": "Its top is the highest of several saddles.", "rev-vdW-DF2": [-1.9, 0.52, 7.8, 8.8, 9.5], "r²SCAN+rVV10": [-1.67, 0.99, 2.8, 4.7, 6.0], "optB88-vdW": [-1.89, 0.41, 9.0, 9.7, 10.3], "RPBE": [-1.3, 0.77, 5.2, 6.6, 7.6], "bonds_at_the_saddle": "Mo–F 1.92 Å, F–Si 2.66 Å", "log10_prefactor": 13.3}, {"step": "MoF6* → MoF5* + F*", "values": "as above"}, {"step": "MoF6* → MoF6(g)", "rev-vdW-DF2": [1.53, 1.53, -0.5, 2.2, 4.1], "r²SCAN+rVV10": [2.25, 2.25, -8.1, -4.1, -1.3], "optB88-vdW": [1.74, 1.74, -2.7, 0.4, 2.5], "RPBE": [0.79, 0.79, 7.4, 8.8, 9.7], "log10_prefactor": 15.7}]}, "the_precursor_alone": {"about": "One dose and purge of the precursor on the clean face at 400 °C, in rev-vdW-DF2's simulation.", "gases_given_off_less_taken_up_per_nm2": {"MoF6(g)": -32, "MoF5(g)": 31, "SiF4(g)": 5.6, "MoF4(g)": 1.1}, "left_on_each_nm2": {"F*": 14}, "one_of_its_routes": "MoF6(g) → MoF5(g) + F*", "steps": [{"step": "MoF6(g) → MoF6*", "values": "as above"}, {"step": "MoF6* → MoF5* + F*", "values": "as above"}, {"step": "MoF5* → MoF5(g)", "rev-vdW-DF2": [2.6, 2.6, -7.8, -3.1, 0.1], "r²SCAN+rVV10": [2.86, 2.86, -10.6, -5.4, -1.9], "optB88-vdW": [2.7, 2.7, -8.9, -4.0, -0.7], "RPBE": [1.17, 1.17, 7.4, 9.4, 10.8], "log10_prefactor": 19.7}]}, "by_thermodynamics": {"about": "Each reactant's most favourable overall reaction by itself or with the film, whatever its rate, among the calculated solids and this network's gases, by rev-vdW-DF2's free energy at 300 °C.", "MoF6": {"reaction": "11/8 Mo5Si3(s) + MoF6(g) → 21/8 Mo3Si(s) + 3/2 SiF4(g)", "electronic energy, and free energy at 200, 300 and 400 °C with each gas at 1 bar, in eV": {"rev-vdW-DF2": [-5.05, -5.32, -5.37, -5.43], "r²SCAN+rVV10": [-5.55, -5.81, -5.87, -5.93], "optB88-vdW": [-5.17, -5.44, -5.49, -5.55], "RPBE": [-4.84, -5.1, -5.16, -5.22]}, "agreement": "The functionals agree on the sign at 300 °C, where they differ by up to 0.71 eV, or 13% of its mean size."}, "Si3H8": {"reaction": "3/7 Mo5Si3(s) + Si3H8(g) → 15/7 MoSi2(s) + 4 H2(g)", "electronic energy, and free energy at 200, 300 and 400 °C with each gas at 1 bar, in eV": {"rev-vdW-DF2": [-2.48, -3.83, -4.08, -4.33], "r²SCAN+rVV10": [-2.49, -3.85, -4.09, -4.35], "optB88-vdW": [-1.86, -3.22, -3.46, -3.72], "RPBE": [-1.88, -3.23, -3.48, -3.73]}, "agreement": "The functionals agree on the sign at 300 °C, where they differ by up to 0.63 eV, or 17% of its mean size."}}, "decomposition_in_the_gas": {"method": "Single points in Gaussian bases in our DFT code, on PBE0-D3(BJ) structures, for the single steps that a search with the learned potential OrbMol-v2 found likeliest. Saddles have transition-state theory's rates, and bonds that break without one a ceiling, from rejoining at every collision. The rates are for 10 Pa of the vapour in 100 Pa of N2, and are forward ones alone, so less is lost where the products rejoin. Surfaces, chains and routes of several steps aren't counted, and can be far faster. Against 5 measured rates of silanes' and aluminium alkyls' eliminations at high pressure, the rates were off by a mean factor of 18.1 in ωB97M-V, 19.8 in PBE0-D3(BJ) and 86.0 in r²SCAN-D4. As free-energy barriers, in ωB97M-V, 8 differences between them of over 0.2 eV (0.68 on average) were 29% off, and 100% had the right sign. So ωB97M-V missed our pass mark (tenfold, with differences under 50% off and 85% right in sign). No transition metal's rate was checked, nor the slowing at low pressure. These rates aren't in the simulation.", "MoF6": {"fastest_at_400_°C": "MoF6 → MoF5 + F", "log10 of a ceiling on the calculated channels' forward rate per second at 200, 300 and 400 °C": {"ωB97M-V": [-19.4, -12.8, -8.2], "PBE0-D3(BJ)": [-20.0, -13.2, -8.6], "r²SCAN-D4": [-26.0, -18.2, -12.8], "ωB97M(2)": [-21.4, -14.5, -9.6], "CCSD(T)": [-19.9, -13.2, -8.6]}}, "Si3H8": {"fastest_at_400_°C": "Si3H8 → SiH3SiH + SiH4", "log10 of a ceiling on the calculated channels' forward rate per second at 200, 300 and 400 °C": {"ωB97M-V": [-6.4, -2.3, 0.6], "PBE0-D3(BJ)": [-8.8, -4.2, -1.2], "r²SCAN-D4": [-8.9, -4.2, -1.1], "ωB97M(2)": [-6.9, -2.7, 0.2], "CCSD(T)": [-7.0, -2.7, 0.2]}}}}, "simulated_growth": {"about": "Simulated every 25 °C. Growth is the metal's atoms a nm² in the last cycle, and counts from 0.15. It's unlimited, as in chemical vapour deposition, if it's over 30 or if a dose of the precursor by itself still deposits over a quarter as much after 200 to 1,900 s of it, on the shared steps, which lack any traps or routes that this cycle's add. That deposit may then still be changing, by tenfold or more. What one reactant deposits otherwise is named at about that share, and etching is a net loss of the metal. Such rates assume an endless supply of gas. Self-limited growth needn't be saturated, since the cycle may clear the residues that stop a reactant by itself. A window is where growth is self-limited, the metal's share of the deposit is within 9 at.% of the film's, the precursor doesn't go on depositing with its residues, and no foreign solid is named. One is named only if it's favoured at the end of every dose (in unlimited growth, of the precursor's), among the elements and the incomplete set of compounds, nearly all binary, that were calculated. The face also has to hold over one atom a nm² of each of its foreign elements, even if only in whole ligands, so a solid may be favoured within a window too. Of several, the one that gains most for each of its atoms is named, though another may be more stable. Where the cycles swing, and no solid passes that test in all of them, one that passes it in over half of them is named. All four functionals put every checked deposition from a halide, a carbonyl or RuO4 too far uphill, by about half of its enthalpy's mean size, so a lack of growth, or etching, may be false even where they agree.", "doubt": "MoF5 leaves as fast as its vapour pressure in the model allows at 50 to 75 °C in r²SCAN+rVV10. That rate is an upper bound, and the pressure can be several powers of ten off, so any etching, onset or end of growth there is unsure. In rev-vdW-DF2 at 300 to 400 °C a dose converts or removes nearly all of the main solid in the one layer within reach, so with a deeper reach it might go on. Near or below the simulated amounts of F*, DFT's layers rebuild the face or react, so their saturation is unsure, and a real face may go on reacting.", "rev-vdW-DF2": {"outcomes": {"50 to 175 °C": "no growth of Mo5Si3", "200 to 275 °C": "self-limited growth, off the film's composition", "300 to 650 °C": "self-limited growth, off the film's composition; a dose converts or removes nearly all of the main solid within reach, so the amounts may depend on that assumed depth"}, "°C": [100, 150, 200, 250, 300, 350, 400], "Mo in a cycle": [0, 0, 0.23, 4.2, 14, 9.5, 10], "Si in a cycle": [0, 0.008, 0.47, 8.4, 29, 19, 20], "Mo from the precursor alone": [0, 0, 0, 0, 0, 0, 0], "at_175_°C_where_the_cycles_give_no_growth": {"left_on_each_nm2": {"Si*": 18, "MoF*": 5.3}, "most_limiting_step": "MoF* → Mo* + F*, in the dose and purge of Si3H8. Its barrier on the bare face is 1.42 eV. Made ten times faster both ways, it raises the growth a few cycles later from 0.035 to 0.34, the most of 19 tried that pile up no residue. Over the last 20 of 200 more cycles the mean growth is 0.34 with that haste, and 0.035 without. It makes a bare adatom, which real growth may not need."}}, "r²SCAN+rVV10": {"outcomes": {"50 to 150 °C": "no growth of Mo5Si3", "175 to 275 °C": "no growth of Mo5Si3; a dose converts or removes nearly all of the main solid within reach, so the amounts may depend on that assumed depth", "300 to 650 °C": "self-limited growth, off the film's composition; a dose converts or removes nearly all of the main solid within reach, so the amounts may depend on that assumed depth"}, "°C": [100, 150, 200, 250, 300, 350, 400], "Mo in a cycle": [0, 0, 0, 0, 0.15, 0.57, 1.2], "Si in a cycle": [0, 0, 0, 0, 0.31, 1.1, 2.5], "Mo from the precursor alone": [0, 0, 0, 0, 0, 0, 0], "at_275_°C_where_the_cycles_give_no_growth": {"left_on_each_nm2": {"Si*": 18}, "most_limiting_step": "MoF* → Mo* + F*, in the dose and purge of MoF6. Its barrier on the bare face is 1.46 eV. Made ten times faster both ways, it raises the growth a few cycles later from 0.038 to 0.23, the most of 32 tried that pile up no residue. Over the last 20 of 200 more cycles the mean growth is 0.23 with that haste, and 0.038 without. It makes a bare adatom, which real growth may not need."}}, "optB88-vdW": {"outcomes": {"50 to 125 °C": "no growth of Mo5Si3", "150 to 200 °C": "no growth of Mo5Si3; a dose converts or removes nearly all of the main solid within reach, so the amounts may depend on that assumed depth", "225 to 250 °C": "self-limited growth, off the film's composition", "275 to 650 °C": "self-limited growth, off the film's composition; a dose converts or removes nearly all of the main solid within reach, so the amounts may depend on that assumed depth"}, "°C": [100, 150, 200, 250, 300, 350, 400], "Mo in a cycle": [0, 0, 0, 4.5, 5.1, 6.8, 7.7], "Si in a cycle": [0, 0, 0, 9.1, 10, 14, 16], "Mo from the precursor alone": [0, 0, 0, 0, 0, 0, 0], "at_200_°C_where_the_cycles_give_no_growth": {"left_on_each_nm2": {"Si*": 5.7, "SiF2*": 1.8}, "most_limiting_step": "SiF3* + F* → SiF4*, in the dose and purge of MoF6. Its barrier on the bare face is 1.28 eV. Made ten times faster both ways, it raises the growth a few cycles later from 0.00017 to 0.27, the most of 36 tried that pile up no residue. Over the last 20 of 200 more cycles the mean growth is 0.27 with that haste, and 0.00017 without."}}, "RPBE": {"outcomes": {"50 to 250 °C": "no growth of Mo5Si3", "275 to 325 °C": "self-limited growth, off the film's composition", "350 to 525 °C": "self-limited growth, off the film's composition; a dose converts or removes nearly all of the main solid within reach, so the amounts may depend on that assumed depth", "550 to 650 °C": "etching; a dose converts or removes nearly all of the main solid within reach, so the amounts may depend on that assumed depth"}, "°C": [100, 150, 200, 250, 300, 350, 400], "Mo in a cycle": [0, 0, 0, 0.05, 1.1, 4.7, 3.2], "Si in a cycle": [0, 0, 0, 0.1, 2.2, 9.4, 6.5], "Mo from the precursor alone": [0, 0, 0, 0, 0, 0, 0], "at_250_°C_where_the_cycles_give_no_growth": {"left_on_each_nm2": {"Si*": 14, "MoF*": 5.2}, "most_limiting_step": "MoF* → Mo* + F*, in the dose and purge of Si3H8. Its barrier on the bare face is 1.64 eV. Made ten times faster both ways, it raises the growth a few cycles later from 0.05 to 0.48, the most of 18 tried that pile up no residue. Over the last 20 of 200 more cycles the mean growth is 0.48 with that haste, and 0.05 without. It makes a bare adatom, which real growth may not need."}}, "rev-vdW-DF2, if every adsorbate crowds every other": {"50 to 300 °C": "no growth of Mo5Si3", "325 °C": "self-limited growth, off the film's composition", "350 to 575 °C": "self-limited growth, off the film's composition; a dose converts or removes nearly all of the main solid within reach, so the amounts may depend on that assumed depth", "600 to 650 °C": "no growth of Mo5Si3"}, "rev-vdW-DF2, if a metal atom can join or leave the film with one halogen, as at a kink": {"50 to 100 °C": "self-limited growth, off the film's composition", "125 to 400 °C": "self-limited growth, off the film's composition; a dose converts or removes nearly all of the main solid within reach, so the amounts may depend on that assumed depth", "425 to 650 °C": "etching; a dose converts or removes nearly all of the main solid within reach, so the amounts may depend on that assumed depth"}}, "one_simulated_cycle": {"about": "Cycle 4 of rev-vdW-DF2's simulation at 300 °C, on each nm². Only the largest amounts are given.", "doses": [{"dose": "MoF6", "gases_given_off_less_taken_up": {"SiF4(g)": 19, "MoF6(g)": -17, "SiF2(g)": 3.9, "MoF5(g)": 2.1, "MoF4(g)": 0.37}, "left_after_its_purge": {"F*": 5.1, "MoF*": 0.078}, "change_in_solids": {"MoSi2(s)": -5.0, "Mo3Si(s)": 4.9, "Mo(s)": 4.6}}, {"dose": "Si3H8", "gases_given_off_less_taken_up": {"H2(g)": 72, "Si3H8(g)": -18, "SiF2(g)": 2.0, "SiH2F2(g)": 0.2, "SiHF3(g)": 0.16, "SiH3F(g)": 0.07, "SiF4(g)": 0.058}, "left_after_its_purge": {"Si*": 18}, "change_in_solids": {"MoSi2(s)": 20, "Mo3Si(s)": -4.9, "Mo(s)": -4.6}}]}, "simulated_window_up_to_400_°C": {"rev-vdW-DF2": "none", "r²SCAN+rVV10": "none", "optB88-vdW": "none", "RPBE": "none", "agreement": "No functional has one.", "rev-vdW-DF2, if every adsorbate crowds every other": "none", "rev-vdW-DF2, if a metal atom can join or leave the film with one halogen, as at a kink": "none", "self-limited growth, without the window's other conditions": {"rev-vdW-DF2": "200 to 400 °C", "r²SCAN+rVV10": "300 to 400 °C", "optB88-vdW": "225 to 400 °C", "RPBE": "275 to 400 °C"}}}